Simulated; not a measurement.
{"formula": "TiV2MoO6", "space_group": "R3", "property": "a calculation that gave no result", "of": {"calculation": "magnetocrystalline anisotropy", "settings": {"functional": "r2SCAN", "self-consistent": false}}, "method": {"name": "magnetocrystalline anisotropy, for the crystal as relaxed in r²SCAN+U (U = 1.4 eV on Ti, 1 eV on V and 2.7 eV on Mo)", "program": "our DFT code"}, "notes": ["The remaining notes are on the crystal's structure and ground state.", "In r²SCAN+U, our DFT code puts Mo₂O₃, of which our lists have no measured sample, 0.2 eV per Mo below a mixture of Mo and MoO₂, with the metal at its fitted energy. VASP, whose U acts on other orbitals, puts it 0.1 eV above. So the energy of a reaction in which trivalent Mo changes its valence is unsure by a few tenths of an eV per Mo, which can bear on the energy above the hull.", "The gap in r²SCAN+U may be too narrow, but a U on Mo or W can also open a gap in a crystal that is really a metal.", "r²SCAN+U can choose the wrong magnetic order, or give one to a crystal that really has none."], "caution": "The crystal's structure or ground state is in some doubt; see the notes after the results.", "structure": {"cell": {"a": 5.093, "c": 14.347}, "sites": [["Ti", "3a", 0, 0, 0], ["V", "3a", 0, 0, 0.1951], ["V", "3a", 0, 0, 0.6988], ["Mo", "3a", 0, 0, 0.5029], ["O", "9b", -0.0076, 0.6917, 0.095], ["O", "9b", 0.0157, 0.3219, 0.6038]], "relaxed_in": "r²SCAN+U (U = 1.4 eV on Ti, 1 eV on V and 2.7 eV on Mo)", "starting_structure": "a calculated one from the Alexandria database"}, "ground_state": {"method": "r²SCAN+U", "program": "our DFT code", "energy_above_hull_meV_per_atom": 12, "magnetic_order": "antiferromagnetic"}, "notes_on_the_results": {"notes": ["The anisotropy is not settled, since the spins' response to spin–orbit coupling comes out unstable. An unstable response may be the method's fault, or the calculated collinear order may be no minimum.", "The remaining notes are on the crystal's structure and ground state.", "The lowest calculated mixture of competing phases rests on the fitted energy of Mo, with which that metal's compounds are usually off by 0.1 eV for each of its atoms, and seldom by over 0.3. Alloys and other metal-rich compounds of Mo are left out in r²SCAN+U, and one of them might lower the mixture."]}, "run_times": {"this_calculation": ["Our DFT code, r²SCAN single point with force-theorem magnetic anisotropy, stopped by an error, 3 runs (20 atoms, 81 k-points, spin-polarised): 40 to 88 s each on 16 vCPUs (AMD EPYC), summing to 2.9 min."]}}